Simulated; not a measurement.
{"formula": "PbSO4", "space_group": "Pnma", "property": "Seebeck coefficient against doping and temperature", "of": {"carriers": "holes"}, "method": {"name": "Boltzmann equation at a constant relaxation time, on r²SCAN's bands with spin–orbit coupling", "program": "The DFT code and BoltzTraP2 26.3.1", "known_error": "In our only tests with gaps over 1 eV in r²SCAN, on three oxides and TiCoSb, whose gaps reach 2.2 eV, it fell short of all 14 measured coefficients, typically by a third. Our checks add no k-points between the lines that a note describes, so a value can occasionally be off by several times what they show, above all where many bands cross near an edge, as in a supercell."}, "notes": ["Each mass is that of one parabolic band with as many holes and the same conductivity or Seebeck coefficient.", "The values without an axis are for grains of all orientations side by side.", "While one sign of carrier conducts, the coefficient depends on how the relaxation time changes with energy, and not on its length. The second set of values has scattering in proportion to the density of states, which in doped crystals missed measurements by more, nearly always falling short, and sometimes had the wrong sign.", "Doping only moves the Fermi level in the static crystal's bands, which is crude at 10²¹ per cm³. Phonon drag and polarons are left out, and whether the crystal can be so doped or so heated isn't calculated.", "The remaining notes are on the crystal's structure and ground state.", "The gap in r²SCAN is typically 20 to 30% too narrow, by our tests.", "With spin–orbit coupling a gap in r²SCAN is usually too narrow, so it needn't be nearer the real one than the gap without."], "caution": "Some of these results are doubtful; see the notes after them.", "structure": {"cell": {"a": 14.189, "b": 5.238, "c": 4.716}, "sites": [["Pb", "4c", 0.1005, 0.25, 0.2044], ["S", "4c", 0.3651, 0.25, 0.1637], ["O", "4c", 0.27, 0.25, 0.2838], ["O", "4c", 0.3646, 0.25, 0.8505], ["O", "8d", 0.0817, 0.5188, 0.76]], "relaxed_in": "r²SCAN", "starting_structure": "a calculated one from the Materials Project"}, "values": {"net_doping_per_cm3": [1e+18, 1e+19, 1e+20, 1e+21], "seebeck_coefficient_microvolt_per_K": {"300 K": [708, 510, 314, 133], "600 K": [783, 585, 387, 192], "900 K": [821, 622, 424, 227]}, "seebeck_coefficient_with_scattering_by_density_of_states_microvolt_per_K": {"300 K": [649, 451, 257, 92], "600 K": [742, 544, 346, 159], "900 K": [787, 589, 391, 197]}, "seebeck_coefficient_by_axis_microvolt_per_K": {"a": {"300 K": [701, 503, 307, 130], "600 K": [776, 578, 380, 185], "900 K": [809, 610, 412, 214]}, "b": {"300 K": [736, 538, 340, 150], "600 K": [808, 610, 411, 216], "900 K": [846, 648, 450, 252]}, "c": {"300 K": [700, 502, 306, 125], "600 K": [773, 575, 377, 182], "900 K": [812, 614, 415, 219]}}, "conductivity_over_relaxation_time_1e18_per_ohm_m_s": {"300 K": [0.012, 0.12, 1.2, 11], "600 K": [0.0095, 0.095, 0.94, 8.7], "900 K": [0.0076, 0.076, 0.75, 7.1]}, "conductivity_over_relaxation_time_by_axis_1e18_per_ohm_m_s": {"a": {"300 K": [0.014, 0.13, 1.3, 11], "600 K": [0.0099, 0.099, 0.98, 8.9], "900 K": [0.0076, 0.076, 0.75, 7.0]}, "b": {"300 K": [0.0077, 0.077, 0.78, 7.9], "600 K": [0.0073, 0.073, 0.73, 7.1], "900 K": [0.0066, 0.066, 0.65, 6.4]}, "c": {"300 K": [0.016, 0.16, 1.5, 13], "600 K": [0.011, 0.11, 1.1, 10], "900 K": [0.0086, 0.086, 0.86, 7.9]}}, "fermi_level_below_the_valence_band_top_eV": {"300 K": [-0.15, -0.09, -0.03, 0.05], "600 K": [-0.36, -0.24, -0.12, 0.01], "900 K": [-0.59, -0.41, -0.23, -0.04]}, "conductivity_mass_in_electron_masses": {"300 K": [2.3, 2.3, 2.3, 2.6], "600 K": [3.0, 3.0, 3.0, 3.2], "900 K": [3.7, 3.7, 3.7, 4.0]}, "seebeck_mass_in_electron_masses": {"300 K": [5.3, 5.3, 5.3, 5.2], "600 K": [4.7, 4.7, 4.7, 4.5], "900 K": [4.2, 4.2, 4.2, 4.0]}, "highest_power_factor_over_relaxation_time_1e10_W_per_m_K2_s": {"300 K": 20, "600 K": 32, "900 K": 37}, "doping_at_that_power_factor_per_cm3": {"300 K": 7e+20, "600 K": 1e+21, "900 K": 1e+21}, "seebeck_coefficient_at_that_power_factor_microvolt_per_K": {"300 K": 161, "600 K": 192, "900 K": 227}, "gap_of_these_bands_eV": 4.34}, "ground_state": {"method": "r²SCAN", "program": "dft", "energy_above_hull_meV_per_atom": 33, "magnetic_order": "none"}, "notes_on_the_results": {"notes": ["The bands have a gap of 4.34 eV, against a gap of 4.93 eV without spin–orbit coupling.", "The sums count the calculated bands' states within 1.2 eV of the band edges, with BoltzTraP2's limit on the Fermi function's argument (fd._FD_XMAX) set to 60. For the second set, our script finds the mean squared velocity at each energy in bins of 0.005 meV, on up to eight randomly shifted k-meshes.", "BoltzTraP2 interpolated the bands from 765 k-points that symmetry leaves distinct, and misses further points near the edges by about 1 meV. The crystal's lattice planes lie up to 14.2 Å apart, so each k-point near a band edge was put on a line of 16 across the zone, at right angles to those planes. As a check, the sums were repeated with lines of half as many, and with a Fourier series that is smoother from one line to the next, each time with other random shifts. That changes the given tables of Seebeck coefficients and conductivities by 4% or less, with a coefficient's size taken as at least 86 μV/K and at most 500.", "The highest power factor is sought among the dopings of 10¹⁷ to 10²¹ per cm³ that give the coefficient the carriers' own sign, and leave the Fermi level within 0.5 eV of the gap. At 600 and 900 K it is still rising at one of those limits.", "The remaining notes are on the crystal's structure and ground state.", "The crystal's relaxation moved far from the starting structure.", "The crystal lies 33 meV per atom above another structure of this formula, a measured one (COD 9015524) in space group Pnma too but with its atoms arranged differently."]}, "run_times": {"this_property": ["r²SCAN+SOC single point with band energies, 3 runs (24 atoms, 32 k-points): from 27 s (bands at 33 k-points) to 3.3 min (bands at 137 k-points) on 16 vCPUs, summing to 5.5 min.", "r²SCAN+SOC single point with band energies, 3 runs (24 atoms, 32 k-points, bands at 187 k-points): 4.6 to 5.6 min each on 16 vCPUs (Intel Xeon), summing to 15 min.", "BoltzTraP2, band interpolation and Boltzmann transport, 3 runs (24 atoms, 16 bands): from 17 s (417 irreducible k-points) to 37 s (765 irreducible k-points) on 4 vCPUs (AMD EPYC), summing to 77 s.", "Together these used 5.6 vCPU-hours."]}}